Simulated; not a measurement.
{"formula": "Cs4U3Mo3O20", "space_group": "P1", "property": "band gap", "method": {"name": "HSE06, without phonons or spin–orbit coupling, but for the values that name the coupling", "program": "dft"}, "notes": ["HSE06's band edges were sought on its k-mesh, at points where the ground state's bands lie at or near their edges, and where its own levels pointed to a narrower gap. So a place that symmetry doesn't fix is usually taken from those bands, and is only rough.", "The change that spin–orbit coupling makes to the gap is from HSE06 made self-consistent with it.", "Coordinates of k are in the reciprocal axes of the conventional cell."], "structure": {"cell": {"a": 7.633, "b": 7.928, "c": 9.792, "alpha": 79.46, "beta": 81.96, "gamma": 87.88}, "sites": [["Cs", "1a", 0, 0, 0], ["Cs", "1a", 0.0064, 0.5317, 0.7733], ["Cs", "1a", 0.2085, 0.4606, 0.2383], ["Cs", "1a", 0.8819, 0.0128, 0.48], ["U", "1a", 0.4981, 0.7667, 0.8788], ["U", "1a", 0.5039, 0.2787, 0.8893], ["U", "1a", 0.5351, 0.5974, 0.5327], ["Mo", "1a", 0.3751, 0.0925, 0.6117], ["Mo", "1a", 0.4361, 0.9431, 0.2331], ["Mo", "1a", 0.7227, 0.4713, 0.1724], ["O", "1a", 0.1501, 0.0977, 0.6688], ["O", "1a", 0.2081, 0.9353, 0.2774], ["O", "1a", 0.2651, 0.7122, 0.9249], ["O", "1a", 0.2712, 0.3235, 0.9421], ["O", "1a", 0.2995, 0.5994, 0.524], ["O", "1a", 0.387, 0.1261, 0.43], ["O", "1a", 0.4188, 0.0375, 0.8454], ["O", "1a", 0.4739, 0.8719, 0.6377], ["O", "1a", 0.4827, 0.7973, 0.114], ["O", "1a", 0.4897, 0.2866, 0.6333], ["O", "1a", 0.5085, 0.1439, 0.1289], ["O", "1a", 0.5221, 0.5465, 0.7619], ["O", "1a", 0.5686, 0.8458, 0.3652], ["O", "1a", 0.5768, 0.4776, 0.3325], ["O", "1a", 0.5969, 0.4878, 0.0239], ["O", "1a", 0.7331, 0.8158, 0.8362], ["O", "1a", 0.7382, 0.2353, 0.846], ["O", "1a", 0.7732, 0.6018, 0.5275], ["O", "1a", 0.8536, 0.2868, 0.1945], ["O", "1a", 0.8693, 0.6388, 0.1403]], "relaxed_in": "r²SCAN", "starting_structure": "a measured one from the Crystallography Open Database"}, "values": {"band_gap_eV": 4.19, "gap_type": "direct", "valence_top_at": "near k = (−0.02, 0.13, 0.24)", "conduction_bottom_at": "near k = (−0.02, 0.13, 0.24)", "least_direct_gap_eV": 4.19, "band_gap_with_spin_orbit_eV": 3.7, "least_direct_gap_with_spin_orbit_eV": 3.7}, "ground_state": {"method": "r²SCAN", "program": "dft", "energy_above_hull_meV_per_atom": 0, "band_gap_eV": 2.43, "band_gap_with_spin_orbit_eV": 2.01, "magnetic_order": "none"}, "notes_on_the_results": {"notes": ["The valence bands are as high at Γ, to within 0.01 eV.", "The conduction bands are as low at a point near k = (0, 0.33, 0.33), to within 0.01 eV.", "A uranyl group also absorbs light from about 2.5 eV (Skrodzki et al., 2018, Sci. Rep. 8, 11629), by an excitation within the group, which a band gap leaves out."]}, "run_times": {"this_property": ["HSE06 single point with band energies (30 atoms, 18 k-points, bands at 7 k-points): 7.2 min on 32 vCPUs (AMD EPYC).", "HSE06 single point with band energies (30 atoms, 8 k-points, bands at 4 k-points): 6.9 min on 16 vCPUs (AMD EPYC).", "HSE06+SOC single point with band energies (30 atoms, 8 k-points, bands at 4 k-points): 61 min on 32 vCPUs (AMD EPYC).", "Together these used 38 vCPU-hours."]}}